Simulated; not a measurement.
{"formula": "CrGeOS", "space_group": "P1", "property": "effective masses", "method": {"name": "r²SCAN without spin–orbit coupling or phonons, as the bare bands' conductivity masses, averaged over each edge's carriers at 300 K", "program": "The DFT code and BoltzTraP2 26.3.1", "known_error": "We have no test on magnets, whose masses depend strongly on the functional."}, "notes": ["A carrier's mass is the harmonic mean over directions.", "The distance to the next band is the least at one k-point, among the states within 0.1 eV of the edge.", "The moments are held in their order, which a real crystal may have lost at 300 K. Another order, even of nearly the same energy, can halve or double a heavy mass.", "The remaining notes are on the crystal's structure and ground state.", "r²SCAN can choose the wrong magnetic order, or give one to a crystal that really has none."], "caution": "Some of these results are doubtful; see the notes after them.", "structure": {"cell": {"a": 3.201, "b": 4.836, "c": 5.116, "alpha": 108.4, "beta": 90.17, "gamma": 109.07}, "sites": [["Cr", "1a", 0, 0, 0], ["Ge", "1a", 0.8328, 0.6645, 0.373], ["O", "1a", 0.6264, 0.2548, 0.1699], ["S", "1a", 0.31, 0.6146, 0.7209]], "relaxed_in": "r²SCAN", "starting_structure": "a calculated one from the Alexandria database"}, "values": {"electron_mass_mₑ": 0.92, "electron_masses_by_direction_mₑ": {"at 10° from c": 0.47, "at 10° from a": 1.1, "at 3° from the normal to the ac plane": 4.6}, "electron_density_of_states_mass_mₑ": 2.9, "effective_density_of_conduction_states_at_300_K_per_cm3": 1.2e+20, "distance_to_the_next_conduction_band_of_its_spin_eV": 0.53, "hole_mass_mₑ": 1.4, "hole_masses_by_direction_mₑ": {"at 15° from [10−1]": 0.71, "at 23° from [1−10]": 1.7, "at 18° from [111]": 8.9}, "hole_density_of_states_mass_mₑ": 3.3, "effective_density_of_valence_states_at_300_K_per_cm3": 1.5e+20, "distance_to_the_next_valence_band_of_its_spin_eV": 0.73}, "ground_state": {"method": "r²SCAN", "program": "dft", "energy_above_hull_meV_per_atom": 375, "magnetic_order": "antiferromagnetic"}, "notes_on_the_results": {"notes": ["The gap of these bands, 0.71 eV, is well under HSE06's, 1.50, but HSE06 can overstate the gaps of such compounds, so either may be the nearer.", "The magnetic cell is twice as large as the crystal's primitive cell. That folds the bands, so the next band can be the same one, brought from another wavevector.", "The remaining notes are on the crystal's structure and ground state.", "The crystal's relaxation moved far from the starting structure.", "The crystal's structure is within 0.1 Å of space group Cm.", "The crystal's relaxation began in space group Cm with 4 atoms in the primitive cell, and didn't keep that symmetry.", "Without a U, the gap in r²SCAN of a compound with moments on an open d shell can be several times too narrow."]}, "run_times": {"this_property": ["r²SCAN single point with band energies, 6 runs (8 atoms, 288 k-points, spin-polarised): from 93 s (bands at 211 k-points) to 3.8 min (bands at 320 k-points) on 4 vCPUs (Intel Xeon), summing to 17 min.", "BoltzTraP2, band interpolation and Boltzmann transport (8 atoms, 6 bands, 737 irreducible k-points): 37 s on 4 vCPUs (AMD EPYC).", "Together these used 70 vCPU-minutes."]}}